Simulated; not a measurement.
{"formula": "Sr3TeS2", "space_group": "Immm", "property": "point defect", "of": {"defect": "interstitial S"}, "method": {"name": "r²SCAN+rVV10 supercell at one k-point, searched from several starting structures in PBEsol, corrected for its size, and set against HSE06's band edges", "program": "VASP 6.6.1, with our DFT code for the band edges and the permittivity, and pydefect 0.10.1 for the correction"}, "notes": ["Charges from +2 to −2 were calculated, in a supercell of 48 atoms whose images lie 10.8 Å apart. There, at one mean-value k-point, away from Γ, VASP relaxed 16 defect structures with PBEsol, and then, with r²SCAN+rVV10, the best at each charge that the defect held. A relaxation stops, often at its first step in the second functional, once it is predicted to gain under 4 meV more in the first or 8 meV in the second, and that gain is counted. One that runs out of steps may have up to 50 meV left. The size correction (after Kumagai and Oba) uses a static permittivity of 10.6 to 14.2 by axis.", "Only its likeliest places were calculated, so a lower one may have been missed. Only the nearest neighbours are listed, so longer bonds may be left out. HSE06 often makes so wide a gap too narrow, by a few tenths of an eV or, in the widest, by over 2 eV, so levels may lie further from one edge or both than is given, and one just inside the true gap may be missed. The edges' error also passes into the formation energies of charged states, and of those with a shallow or localised carrier.", "The remaining notes are on the crystal's structure and ground state.", "The gap in r²SCAN+rVV10 is typically 20 to 30% too narrow, by our tests.", "With spin–orbit coupling a gap in r²SCAN+rVV10 is usually too narrow, so it needn't be nearer the real one than the gap without."], "caution": "Some of these results are doubtful; see the notes after them.", "values": {"host_band_gap_eV": 2.65, "stable_charges": [0, -2], "transition_levels": [{"charges": "0/-2", "above_valence_band_eV": 2.24, "below_conduction_band_eV": 0.4}], "formation_energy_with_fermi_level_at_valence_band_top_eV": {"+2": 1.85, "+1": 1.82, "0": 1.67, "-2": 6.16}, "formation_energy_with_fermi_level_in_mid_gap_eV": 1.67, "growth_for_these_energies": {"favours_the_defect": "most", "chemical_potentials_from_elements_at_0_K_eV": {"S": -0.9}, "in_equilibrium_with": ["the phases into which the crystal would decompose, in its place", "elemental Te", "solid SrS from the Materials Project", "solid SrTe from the Materials Project"]}, "opposite_growth": {"chemical_potentials_from_elements_at_0_K_eV": {"S": -4.98}, "in_equilibrium_with": ["the phases into which the crystal would decompose, in its place", "elemental Sr", "solid SrS from the Materials Project"], "adds_to_formation_energy_eV": 4.08}}, "structure": {"cell": {"a": 4.384, "b": 6.296, "c": 13.246}, "sites": [["Sr", "2a", 0, 0, 0], ["Sr", "4i", 0, 0, 0.3176], ["Te", "2d", 0.5, 0, 0.5], ["S", "4j", 0.5, 0, 0.165]], "relaxed_in": "r²SCAN+rVV10", "starting_structure": "a calculated one from the Alexandria database"}, "ground_state": {"method": "r²SCAN+rVV10", "program": "our DFT code", "energy_above_hull_meV_per_atom": 55, "magnetic_order": "none"}, "notes_on_the_results": {"notes": ["Aligned by the mean electrostatic potential, HSE06's valence-band top lies 0.30 eV below r²SCAN+rVV10's, and its conduction-band bottom 0.19 eV above r²SCAN+rVV10's, whose gap is 2.16 eV with the supercell's settings. These values leave out spin–orbit coupling, which narrows the ground state's gap by 0.10 eV. Unless it is said below, a deep level stays put while those edges move, so its depth changes by that edge's shift.", "The level (0/−2) takes more than one electron at once (negative U), and there the charge −1 lies 0.29 eV higher with its hole self-trapped (and its self-interaction taken out). No positive state was found to be stable in the gap (though the crossing (+1/0) lies only 0.15 eV inside the valence band).", "At a charge of −2, it has 4 Sr at 2.65 to 2.72 Å and 3 S at 3.18 to 3.22 Å. At a charge of 0, it has 1 S at 2.09 Å, and one S atom has moved 0.9 Å away from it.", "At a charge of +2 it or the atoms near it can rearrange, but the best such structure that was found misses being stable by 0.17 eV where it comes nearest: it has 2 Te at 2.53 Å and 2 Sr at 2.83 Å.", "These energies put the crystal 55 meV per atom above its competing phases of other formulas, so it is taken as level with them, which narrows the chemical potentials' range or fixes them. From its element at 0 K, whatever else that would form, it costs 0.90 eV less.", "The following capture's numbers are only for information, and aren't settled, since one of its two states is never stable. At a charge of −1 the defect can capture an electron from the conduction-band bottom, which frees 0.70 eV. The atoms then move, by 4.5 amu^½ Å in mass-weighted distance, and give 0.67 eV to phonons, so the emission peaks at 0.03 eV. Of that relaxation, 0.12 eV is the correction for the cell's size, mostly for the ions' polarisation beyond it. The motion and its forces are only those within the cell. By the forces that set off that motion, the phonons' mean energy is 26 meV, and so the Huang–Rhys factor is 25. That makes the band 0.31 eV wide at half its height in the cold, and 0.45 eV at 300 K. The two states' parabolas cross 0.00 eV up, which is the classical barrier to capture without light. Any error in HSE06's gap passes into these energies. This capture is at the level (−1/−2), 1.95 eV above the valence-band top and 0.70 eV below the conduction-band bottom. That isn't among the levels above, since the state at a charge of −1 misses being stable by 0.29 eV where it comes nearest. In that state the hole traps itself. 37% of its orbital is on one S, with 34% on one Te and 6% on one Sr nearby. The S's 4 bonds to Sr, of 2.65 to 2.72 Å, lengthen by between 0.02 and 0.16 Å. The S moves 0.34 Å relative to those neighbours.", "With the Fermi level at the valence-band top, the formation energy is 4.21 eV at a charge of −1. By these runs that charge is never stable.", "No growth is in equilibrium with so unstable a crystal. Its own atoms' chemical potentials are on average 0.06 eV higher than those that are used, and one element's may be many times that, which would shift the formation energies, but not the levels."], "on_the_method": {"known_error": "This sort of defect wasn't checked systematically, but donors' levels deeper than 0.1 eV were 0.4 eV from measured ones on average, and anion vacancies' 0.6 eV; formation energies were 0.5 eV off for Schottky and Frenkel pairs, nearly all in halides, and a like calculation of neutral oxygen vacancies was 0.8 eV off."}}, "run_times": {"this_property": ["Our DFT code, r²SCAN single point, 2 runs (6 atoms): 6 s (48 k-points) and 10 s (192 k-points) on 4 vCPUs (AMD EPYC).", "Our DFT code, r²SCAN single point with band energies, 3 runs (6 atoms): from 8 s (48 k-points, bands at 24 k-points) to 13 s (48 k-points, bands at 78 k-points) on 4 vCPUs, summing to 31 s.", "Our DFT code, HSE06 single point with band energies (6 atoms, 48 k-points, bands at 2 k-points): 45 s on 16 vCPUs (Intel Xeon).", "Our DFT code, r²SCAN DFPT Γ-point phonons, permittivity and Born charges with their ground state (6 atoms, 72 k-points, further k-points of its own for the field's response): 37 s on 16 vCPUs (Intel Xeon).", "pydefect, finite-size charge corrections, 22 runs: 1 to 3 s each on 4 vCPUs (AMD EPYC), summing to 48 s.", "Its runs, timed or not, include those on the perfect crystal, and any on an element, but not those behind its hull of competing phases."]}}